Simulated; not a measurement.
{"formula": "C16H15AgN4O3S", "space_group": "P-1", "property": "relaxed structure and formation energy", "method": {"name": "r²SCAN+rVV10", "program": "dft", "known_error": "On molecular and organic crystals with hydrogen in our tests, none with a Hubbard U, it put 14 formation energies 0.1 eV per atom below their measured enthalpies, and made volumes 5% too small, on average. Its competing phases and elements may have used any of our builds. Put on one zero, their energies agreed within 0.13 meV per atom in nine of ten, but about one magnetic run in fifty ended in another state."}, "notes": ["The hull is built from a list of measured and predicted phases of these elements, in the same method. Most of those were relaxed by a learned potential and then loosely by DFT, which in a few left the potential's cell as it was.", "In our tests the cohesive energies of 22 transition metals missed by 0.4 eV per atom on average, and a compound carries its elements' errors in proportion.", "The formation energy leaves out zero-point energy, which matters with so much hydrogen.", "An organic compound can lie far above the hull and still keep, since its bonds change only over high barriers.", "The groups are judged by their atoms' distances, and leave out bonds to metals.", "A label such as C1 counts that element's sites, in the structure's order.", "The formation energy is relative to fcc Ag, graphite, O₂ molecules, N₂ molecules, H₂ molecules and orthorhombic S₈.", "Our list of phases has no other structure of this formula, so none was compared.", "r²SCAN+rVV10 puts Cu's and Ag's filled d levels too high, so such a compound's gap is typically 0.6 to 1.1 eV too narrow, and can close."], "values": {"formation_energy_eV_per_atom": -0.116, "energy_above_hull_meV_per_atom": 260, "cohesive_energy_eV_per_atom": 4.93, "band_gap_eV": 2.49, "gap_is_direct": false, "least_direct_gap_eV": 2.58, "density_g_per_cm3": 1.78, "volume_Å3_per_atom": 10.53, "magnetic_order": "none", "covalent_groups_of_non_metals_per_formula_unit": {"C15H12N4": 1, "CH3O3S": 1}, "dimensions_of_bonding": 1, "is_polar": false, "nearest_neighbours_Å": {"C–H": 1.08, "C–N": 1.35, "C–C": 1.37, "O–S": 1.46, "Ag–N": 2.17}, "neighbours": {"Ag": "2 N at 2.17 Å (142° apart) and 2 O at 2.50 and 2.51 Å [AgN₂O₂, with angles of 88 to 142°]", "C1, C2, C3, C6, C7, C8, C12 and C14": "1 H at 1.08 to 1.09 Å and 2 C at 1.37 to 1.42 Å (C–C–C 117 to 122°)", "C4 and C10": "1 N at 1.35 Å and 2 C at 1.40 to 1.43 Å", "C5": "3 H at 1.09 Å and 1 S at 1.77 Å", "C9 and C16": "3 C at 1.40 to 1.43 Å", "C11 and C13": "1 H at 1.08 Å, 1 N at 1.35 Å and 1 C at 1.40 Å (N–C–C 106°)", "C15": "2 H at 1.09 Å (112° apart) and 2 N at 1.45 Å (N–C–N 110°)", "O1 and O2": "1 S at 1.47 Å and 1 Ag at 2.50 to 2.51 Å (S–O–Ag 108 to 110°)", "O3": "1 S at 1.46 Å", "N1 and N3": "1 C at 1.35 Å, 1 N at 1.35 Å (C–N–N 105°) and 1 Ag at 2.17 Å", "N2 and N4": "2 C at 1.35 to 1.45 Å and 1 N at 1.35 Å", "H1, H2, H3, H4, H5, H6, H7, H8, H9, H10, H11, H12, H13, H14 and H15": "1 C at 1.08 to 1.09 Å", "S": "3 O (1 at 1.46 and 2 at 1.47 Å) and 1 C at 1.77 Å"}, "lowest_mixture_of_other_formulas": [{"formula": "C", "share_of_atoms": 0.371}, {"formula": "(NH4)2S", "space_group": "Fm-3m", "share_of_atoms": 0.229, "formation_energy_eV_per_atom": -0.377, "structure_is_from": "OQMD"}, {"formula": "NH4CH2O2N", "space_group": "Ibam", "share_of_atoms": 0.229, "formation_energy_eV_per_atom": -0.731, "structure_is_from": "the Materials Project"}, {"formula": "(NH4)2CO3·H2O", "space_group": "Pnma", "share_of_atoms": 0.142, "formation_energy_eV_per_atom": -0.855, "structure_is_from": "OQMD"}, {"formula": "Ag", "share_of_atoms": 0.017}, {"formula": "Ag2S", "space_group": "P2_1/c", "share_of_atoms": 0.013, "formation_energy_eV_per_atom": -0.107, "structure_is_from": "the Materials Project"}], "energy_above_that_mixture_meV_per_atom": 260}, "structure": {"cell": {"a": 6.834, "b": 9.959, "c": 12.676, "alpha": 89.19, "beta": 100.85, "gamma": 96.14}, "sites": [["Ag", "2i", 0.0749, 0.0782, 0.1959], ["C", "2i", 0.0732, 0.3935, 0.3121], ["C", "2i", 0.0794, 0.5259, 0.3426], ["C", "2i", 0.0906, 0.4015, 0.6835], ["C", "2i", 0.1105, 0.6683, 0.7441], ["C", "2i", 0.1245, 0.6501, 0.0893], ["C", "2i", 0.2343, 0.9072, 0.4362], ["C", "2i", 0.2769, 0.8175, 0.5185], ["C", "2i", 0.2703, 0.4596, 0.7402], ["C", "2i", 0.2827, 0.5962, 0.7709], ["C", "2i", 0.3637, 0.9223, 0.3619], ["C", "2i", 0.3783, 0.1109, 0.7164], ["C", "2i", 0.4447, 0.7424, 0.5285], ["C", "2i", 0.4337, 0.6915, 0.8232], ["C", "2i", 0.4275, 0.2445, 0.5436], ["C", "2i", 0.4496, 0.9391, 0.8603], ["C", "2i", 0.4676, 0.1533, 0.6292], ["O", "2i", 0.07, 0.1562, 0.8605], ["O", "2i", 0.1398, 0.2355, 0.0466], ["O", "2i", 0.1782, 0.8968, 0.0254], ["N", "2i", 0.1546, 0.7976, 0.7774], ["N", "2i", 0.3495, 0.8075, 0.8247], ["N", "2i", 0.3525, 0.0042, 0.2761], ["N", "2i", 0.4908, 0.0191, 0.7691], ["H", "2i", 0.0092, 0.573, 0.1059], ["H", "2i", 0.0736, 0.2965, 0.6592], ["H", "2i", 0.1069, 0.9655, 0.428], ["H", "2i", 0.181, 0.8035, 0.5776], ["H", "2i", 0.1937, 0.6181, 0.0244], ["H", "2i", 0.2021, 0.3367, 0.3304], ["H", "2i", 0.2173, 0.5775, 0.3871], ["H", "2i", 0.237, 0.6725, 0.1617], ["H", "2i", 0.2501, 0.1383, 0.7465], ["H", "2i", 0.3005, 0.303, 0.5352], ["H", "2i", 0.351, 0.9904, 0.9004], ["H", "2i", 0.3984, 0.4023, 0.7607], ["H", "2i", 0.4091, 0.0744, 0.0866], ["H", "2i", 0.4107, 0.3128, 0.1407], ["H", "2i", 0.4694, 0.6723, 0.5947], ["S", "2i", 0.0149, 0.8007, 0.0488]], "relaxed_in": "r²SCAN+rVV10", "before_relaxation": {"source": "a measured one from the Crystallography Open Database", "space_group": "P-1", "cell": {"a": 6.854, "b": 10.264, "c": 12.812, "alpha": 90.3, "beta": 100.41, "gamma": 95.78}, "sites": [["Ag", "2i", 0.0733, 0.0761, 0.191], ["C", "2i", 0.068, 0.3866, 0.3135], ["C", "2i", 0.0718, 0.5164, 0.34], ["C", "2i", 0.098, 0.4142, 0.6875], ["C", "2i", 0.1147, 0.6758, 0.7418], ["C", "2i", 0.1212, 0.6568, 0.0846], ["C", "2i", 0.2253, 0.9123, 0.4318], ["C", "2i", 0.2664, 0.8246, 0.5112], ["C", "2i", 0.2728, 0.4718, 0.7419], ["C", "2i", 0.2849, 0.6069, 0.7697], ["C", "2i", 0.3588, 0.9256, 0.3583], ["C", "2i", 0.3836, 0.1093, 0.7171], ["C", "2i", 0.4304, 0.7504, 0.5207], ["C", "2i", 0.4332, 0.7009, 0.8211], ["C", "2i", 0.4405, 0.2395, 0.5493], ["C", "2i", 0.4466, 0.942, 0.8579], ["C", "2i", 0.4769, 0.1488, 0.6332], ["O", "2i", 0.0689, 0.1555, 0.8617], ["O", "2i", 0.1398, 0.2307, 0.0458], ["O", "2i", 0.175, 0.8946, 0.0254], ["N", "2i", 0.1548, 0.8027, 0.7733], ["N", "2i", 0.3495, 0.8132, 0.8213], ["N", "2i", 0.3505, 0.0058, 0.2755], ["N", "2i", 0.4921, 0.0189, 0.7687], ["H", "2i", 0.018, 0.5898, 0.0993], ["H", "2i", 0.0885, 0.3244, 0.6671], ["H", "2i", 0.1138, 0.9615, 0.4262], ["H", "2i", 0.1809, 0.8135, 0.5618], ["H", "2i", 0.1816, 0.6259, 0.0266], ["H", "2i", 0.1828, 0.3407, 0.3315], ["H", "2i", 0.1918, 0.5613, 0.378], ["H", "2i", 0.2241, 0.6738, 0.1484], ["H", "2i", 0.267, 0.1398, 0.7347], ["H", "2i", 0.3311, 0.2907, 0.5424], ["H", "2i", 0.3581, 0.9879, 0.8952], ["H", "2i", 0.3845, 0.4234, 0.761], ["H", "2i", 0.4286, 0.0676, 0.0914], ["H", "2i", 0.4329, 0.3123, 0.1499], ["H", "2i", 0.452, 0.6915, 0.5775], ["S", "2i", 0.0132, 0.8026, 0.0479]]}}, "measured": ["Measured at 173 K: a = 6.854 Å, b = 10.264 Å, c = 12.812 Å, α = 90.30°, β = 100.41° and γ = 95.78° (Pettinari et al., CrystEngComm, 2013; COD 7209830). The relaxed volume is 4.5% smaller. In the measured cell, the relaxed fractional coordinates put every atom but H within 0.16 Å of its measured place, and every H within 0.32 Å. A measured place of H is often rough, above all where it was found with X-rays, which hardly see H and put it too near the atom that it is bonded to."], "notes_on_the_results": {"notes": ["DFT reaches this structure both by itself and after a learned potential has taken the relaxation's first steps. No distortion of lower symmetry was looked for, except any that an order of spins or orbitals brings, so the crystal may be unstable against one.", "Through its 2 O and 2 N, Ag shares corners with 2 S. Through its 3 O, S shares corners with 2 Ag. That count leaves out C.", "The strongest bonds, judged by their lengths, form chains, and the shortest contact between those is H–H at 2.24 Å. Between atoms other than H it is C–O at 3.30 Å.", "No moments survive from a start with parallel spins.", "The band gap is indirect, from the zone-boundary point k = (−0.5, 0.5, 0.5) to the zone-boundary point k = (0, 0.5, 0). The least direct gap lies at a point near k = (0.17, 0.37, 0.21). Here k is in the reciprocal axes of the conventional cell."]}, "run_times": {"relaxation_and_ground_state": ["The learned potential PET-MAD, first guess at the structure, which DFT may not use (80 atoms): 78 s on 4 vCPUs (AMD EPYC).", "r²SCAN+rVV10 single point, 2 runs (80 atoms, 12 k-points, spin-polarised): 17 to 26 s each on 16 vCPUs (AMD EPYC).", "r²SCAN+rVV10 relaxation, 3 runs (80 atoms): from 36 s (60 k-points, 2 steps) to 50 s (12 k-points, 15 steps) on 16 vCPUs (AMD EPYC), summing to 2.1 min.", "r²SCAN+rVV10 single point with band energies, 3 runs (80 atoms, 16 k-points): from 21 s (bands at 15 k-points) to 58 s (bands at 83 k-points) on 16 vCPUs (AMD EPYC), summing to 2.1 min.", "Together these used 85 vCPU-minutes."]}}